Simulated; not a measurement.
{"formula": "Li3BN2", "space_group": "P2_1/c", "property": "point defect", "of": {"defect": "B on N's site", "site": ["N", "4e", 0.0652, 0.5618, 0.7813]}, "method": {"name": "r²SCAN supercell at one k-point, searched from several starting structures in PBEsol, corrected for its size, and set against HSE06's band edges", "program": "VASP 6.6.1, with our DFT code for the band edges and the permittivity, and pydefect 0.10.1 for the correction", "known_error": "This sort of defect wasn't checked systematically, but donors' levels deeper than 0.1 eV were 0.4 eV from measured ones on average, and anion vacancies' 0.6 eV, and localised holes were up to 0.8 eV too deep; formation energies were 0.5 eV off for Schottky and Frenkel pairs, nearly all in halides, and a like calculation of neutral oxygen vacancies was 0.8 eV off."}, "notes": ["The remaining notes are on the crystal's structure and ground state.", "The gap in r²SCAN is typically 20 to 30% too narrow, by our tests."], "caution": "Some of these results are doubtful; see the notes after them.", "structure": {"cell": {"a": 5.105, "b": 7.039, "c": 6.722, "beta": 112.85}, "sites": [["Li", "4e", 0.2428, 0.2078, 0.3136], ["Li", "4e", 0.2487, 0.5126, 0.1247], ["Li", "4e", 0.2503, 0.5167, 0.5012], ["B", "4e", 0.2851, 0.6803, 0.8239], ["N", "4e", 0.0652, 0.5618, 0.7813], ["N", "4e", 0.4938, 0.2032, 0.1338]], "relaxed_in": "r²SCAN", "starting_structure": "a calculated one from the Materials Project"}, "values": {"host_band_gap_eV": 4.7, "stable_charges": [2, 1, 0, -1, -2], "transition_levels": [{"charges": "+2/+1", "above_valence_band_eV": 0.06, "below_conduction_band_eV": 4.64}, {"charges": "+1/0", "above_valence_band_eV": 0.98, "below_conduction_band_eV": 3.73}, {"charges": "0/-1", "above_valence_band_eV": null, "below_conduction_band_eV": null}, {"charges": "-1/-2", "above_valence_band_eV": 3.55, "below_conduction_band_eV": 1.15, "kind": "hole localised at the defect"}], "formation_energy_with_fermi_level_at_valence_band_top_eV": {"+2": 2.21, "+1": 2.27, "0": 3.25, "-1": 5.83, "-2": 9.38}, "formation_energy_with_fermi_level_in_mid_gap_eV": 3.25, "growth_for_these_energies": {"favours_the_defect": "most", "chemical_potentials_from_elements_at_0_K_eV": {"B": -0.31, "N": -2.48}, "in_equilibrium_with": ["solid Li₈B₇ from our own calculations", "solid LiB₃ from the Materials Project"]}, "opposite_growth": {"chemical_potentials_from_elements_at_0_K_eV": {"B": -2.94, "N": -1.03}, "in_equilibrium_with": ["N₂ gas at 1000 K and 1 bar", "solid Li₃N from the Materials Project"], "adds_to_formation_energy_eV": 4.08}, "unpaired_electrons": {"+2": 0, "+1": 1, "0": 2, "-1": 1, "-2": 0}}, "ground_state": {"method": "r²SCAN", "program": "our DFT code", "energy_above_hull_meV_per_atom": 0, "magnetic_order": "none"}, "notes_on_the_results": {"notes": ["Charges from +2 to −2 were calculated, in a supercell of 96 atoms whose images lie 9.7 Å apart. There, at one mean-value k-point, away from Γ, VASP relaxed 15 defect structures with PBEsol, and then, with r²SCAN, the best at each charge that the defect held. A relaxation stops, often at its first step in the second functional, once it is predicted to gain under 4 meV more in the first or 8 meV in the second, and that gain is counted. One that runs out of steps may have up to 50 meV left. The size correction (after Kumagai and Oba) uses a static permittivity of 7.7 to 11.2 by axis. Of two sites it is on the one that is lowest at a charge of −2, by 0.18 eV in PBEsol. Its other charges were started only there, and on another site its levels may differ.", "Aligned by the mean electrostatic potential, HSE06's valence-band top lies 0.57 eV below r²SCAN's, and its conduction-band bottom 0.12 eV above r²SCAN's, whose gap is 4.01 eV with the supercell's settings. Unless it is said below, a deep level stays put while those edges move, so its depth changes by that edge's shift.", "The level (0/−1) isn't settled, since if the localised hole comes out too deep, it comes out too near the valence band. The crossing (0/−2) doesn't depend on that, and lies 3.07 eV above the valence-band top. At the level (−1/−2) the hole is localised on and around one B (one with 1 B neighbour). Its energy is taken from the orbital that it empties, in the distorted cell with that orbital filled, since r²SCAN would spread it out, and moves with the valence-band top from r²SCAN to HSE06. In our tests holes that spread this far over their neighbours came out 0.2 to 0.3 eV too deep in a cell of the usual size.", "At a charge of −2, it has 1 B at 1.51 Å and 6 Li at 2.14 to 2.28 Å, where N had 1 B at 1.34 Å and 6 Li at 2.01 to 2.43 Å. At a charge of 0, with two unpaired electrons and 51% of the atoms' spin on one B, it has 1 B at 1.57 Å and 5 Li at 2.23 to 2.29 Å, where N had 1 B at 1.34 Å and 5 Li at 2.01 to 2.17 Å. At a charge of +1, with one unpaired electron and 52% of the atoms' spin on one B, it has 1 B at 1.59 Å and 5 Li at 2.27 to 2.36 Å, where N had 1 B at 1.34 Å and 5 Li at 2.01 to 2.43 Å, and lies 0.3 Å off the site. At a charge of +2, it has 1 B at 1.61 Å and 3 Li at 2.28 to 2.33 Å, where N had 1 B at 1.34 Å and 3 Li at 2.01 to 2.08 Å, and lies 0.3 Å off the site. At a charge of −1 the defect has the localised hole. 36% of its orbital is on one B, with 16% on one N, 8% on another B and 6% on one Li nearby. The first B's bond to B, of 1.51 Å, lengthens by 0.01 Å. Farther out, one Li at 2.19 Å moves most, by 0.18 Å.", "The following capture's numbers are only for information, and aren't settled, since the carrier is loosely trapped, and in GaN such a one's emission came out 0.8 eV too low. At a charge of −1 the defect can capture an electron from the conduction-band bottom, which frees 1.15 eV. The atoms then move, by 1.2 amu^½ Å in mass-weighted distance, and give 0.64 eV to phonons, so the emission peaks at 0.52 eV. Of that relaxation, 0.32 eV is the correction for the cell's size, mostly for the ions' polarisation beyond it. The motion and its forces are only those within the cell. By the forces that set off that motion, the phonons' mean energy is 87 meV, and so the Huang–Rhys factor is 7.3. That makes the band 0.56 eV wide at half its height in the cold, and 0.57 eV at 300 K. The two states' parabolas cross 0.10 eV up, which is the classical barrier to capture without light. Any error in HSE06's gap passes into these energies.", "That near the valence-band top, and at so high a charge, (+2/+1) may not lie in the gap at all, given the error of the correction for the cell's size.", "By this method a hole also traps itself in the perfect crystal, by perhaps 0.26 eV, so no more than the rest of its depth binds it to the defect.", "These numbers aren't settled, and are only for information. Counted from the valence-band top, the runs put the level (0/−1) at 2.58 eV.", "N₂ is taken as no richer than at 1000 K and 1 bar, and all else is at 0 K. With the Fermi level less than 0.01 eV below the conduction-band bottom its energy is below zero, so it would form until it had pushed the Fermi level back. The supercell's shape and volume were held, and the strain around this B reaches its images, so the formation energies may be too high or too low.", "The level (+2/+1) lies inside r²SCAN's own valence band, and would leave the gap if it moved with that edge to HSE06's. By this method, the last hole at a charge of +2 is bound hardly more deeply, if at all, than one that traps itself in the perfect crystal, which gains perhaps 0.26 eV with its self-interaction avoided. So it may belong or pass to the host, and that charge may not be stable. Each charge's spin was chosen at a k-point that splits degenerate levels, and in PBEsol unless another came close there, so a higher one may be the true one. Only the nearest neighbours are listed, so longer bonds may be left out. HSE06 often makes so wide a gap too narrow, by a few tenths of an eV or, in the widest, by over 2 eV, so levels may lie further from one edge or both than is given, and one just inside the true gap may be missed. The edges' error also passes into the formation energies of charged states, and of those with a shallow or localised carrier."]}, "run_times": {"this_property": ["Our DFT code, r²SCAN single point (24 atoms, 48 k-points): 10 s on 4 vCPUs (Intel Xeon).", "Our DFT code, HSE06 single point with band energies (24 atoms, 24 k-points, bands at 3 k-points): 40 s on 16 vCPUs (AMD EPYC).", "Our DFT code, r²SCAN single point with band energies (24 atoms, 90 k-points, bands at 4 k-points): 18 s on 4 vCPUs (AMD EPYC).", "Our DFT code, r²SCAN DFPT Γ-point phonons, permittivity and Born charges with their ground state (24 atoms, 48 k-points, further k-points of its own for the field's response): 36 s on 16 vCPUs (AMD EPYC).", "pydefect, finite-size charge corrections, 22 runs: 2 to 3 s each on 4 vCPUs, summing to 48 s.", "Its runs, timed or not, include those on the perfect crystal, and any on an element, but not those behind its hull of competing phases."]}}